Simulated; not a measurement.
{"formula": "C9H9Br2CuN2", "space_group": "C2/m", "property": "phonon spectrum", "method": {"name": "harmonic phonons by finite displacements in r²SCAN+rVV10", "program": "The DFT code for the forces and phonopy 4.13 for the interpolation, with our own scripts for the force constants and sums", "known_error": "In our tests of r²SCAN on insulators without moments, the highest optical frequency at Γ, without any longitudinal shift, was typically 1.3% from the measured one (91 crystals) and the entropy at 298 K 1.2% (62), with nine in ten within about 6 and 4%, but one soft polar mode was 30% too low."}, "notes": ["The force constants are from frozen waves at 6 distinct wavevectors, on a superlattice that is at least 12 Å across.", "The LO–TO splitting is from Born charges and ε∞ found by perturbation theory with r²SCAN.", "The sums over the modes are given whether or not the crystal survives to each temperature, and leave out anharmonicity and thermal expansion.", "An instability between the calculated wavevectors could be missed, as could a weak one to a uniform strain.", "The Debye temperature is that of a Debye spectrum with the same mean frequency, and can lie far from the usual one, which rests on the sound waves.", "The dispersion's lines are in the reciprocal axes of the conventional cell, and run from Γ up to the wave that doubles the primitive cell. A point with * is interpolated, which is least sure for the lowest branches, and can make a real mode imaginary. At ζ = 0 the longitudinal modes have their shift for that direction. Only the lowest and the highest modes are listed, and … stands for the rest.", "Wavevectors q are in the reciprocal axes of the conventional cell.", "The remaining notes are on the crystal's structure and ground state.", "r²SCAN binds monovalent Cu in halides too weakly against divalent Cu and the metal, by 0.3 to 0.5 eV for each Cu atom in our tests against measurement. So it makes the real CuCl, CuBr and CuI unstable, and halides with less Cu too stable.", "r²SCAN+rVV10 puts Cu's and Ag's filled d levels too high, so such a compound's gap is typically 0.6 to 1.1 eV too narrow, and can close."], "caution": "Some of these results are doubtful; see the notes after them.", "values": {"has_imaginary_modes": null, "highest_frequency_cm-1": 3202, "optical_frequencies_at_gamma_cm-1": [36, 44, 47, 56, 59, 59, 65, 68, 70, 72, 81, 81, 85, 87, 100, 101, 103, 105, 113, 114, 119, 132, 135, 149, 152, 173, 174, 187, 199, 221, 234, 235, 246, 270, 297, 330, 333, 423, 426, 480, 480, 484, 484, 501, 502, 534, 535, 536, 538, 573, 578, 642, 643, 726, 727, 776, 781, 794, 798, 837, 838, 868, 868, 869, 871, 895, 899, 979, 981, 998, 999, 1028, 1028, 1038, 1038, 1049, 1051, 1107, 1109, 1136, 1138, 1142, 1143, 1172, 1172, 1177, 1185, 1246, 1249, 1253, 1255, 1300, 1301, 1354, 1361, 1392, 1393, 1403, 1404, 1428, 1430, 1447, 1450, 1457, 1484, 1486, 1488, 1504, 1506, 1542, 1543, 1570, 1571, 1615, 1619, 1633, 1634, 3017, 3022, 3099, 3100, 3138, 3139, 3144, 3146, 3158, 3158, 3168, 3172, 3173, 3174, 3194, 3194, 3202, 3202], "frequencies_at_zone_boundary_cm-1": {"q = (0, 0, 1/2)": [11, 28, 31, 38, 39, 55, 55, 58, 58, 62, 64, 65, 71, 77, 79, 86, 92, 93, 95, 108, 111, 112, 115, 127, 129, 139, 144, 149, 175, 176, 187, 199, 220, 229, 236, 254, 265, 298, 331, 332, 422, 427, 480, 480, 484, 484, 501, 502, 534, 535, 536, 538, 574, 578, 642, 643, 725, 727, 776, 781, 794, 798, 837, 838, 867, 868, 869, 872, 895, 899, 979, 981, 998, 999, 1028, 1028, 1038, 1039, 1049, 1051, 1107, 1109, 1138, 1138, 1141, 1142, 1172, 1172, 1177, 1186, 1247, 1249, 1254, 1256, 1300, 1301, 1355, 1360, 1391, 1393, 1404, 1404, 1428, 1430, 1448, 1449, 1457, 1484, 1486, 1488, 1502, 1507, 1542, 1543, 1570, 1571, 1618, 1618, 1633, 1634, 3017, 3022, 3099, 3100, 3138, 3139, 3144, 3146, 3157, 3158, 3168, 3172, 3173, 3174, 3194, 3194, 3202, 3202], "q = (1, 0, 0)": [24, 27, 31, 36, 41, 50, 52, 54, 58, 61, 65, 70, 72, 80, 81, 85, 89, 93, 95, 106, 109, 109, 116, 118, 131, 139, 149, 156, 174, 175, 188, 200, 220, 234, 235, 250, 270, 297, 331, 332, 421, 427, 476, 478, 484, 485, 500, 502, 534, 535, 536, 538, 575, 576, 644, 645, 726, 727, 774, 781, 793, 798, 838, 838, 866, 871, 871, 871, 894, 899, 979, 984, 996, 997, 1028, 1028, 1037, 1038, 1049, 1051, 1108, 1109, 1136, 1138, 1142, 1142, 1171, 1174, 1178, 1188, 1247, 1249, 1251, 1256, 1299, 1301, 1353, 1362, 1392, 1392, 1403, 1404, 1427, 1430, 1447, 1451, 1457, 1484, 1487, 1487, 1503, 1508, 1542, 1544, 1570, 1572, 1614, 1617, 1632, 1635, 3018, 3022, 3099, 3100, 3138, 3139, 3143, 3146, 3157, 3158, 3168, 3172, 3174, 3174, 3194, 3194, 3201, 3202], "q = (1, 0, 1/2)": [27, 27, 31, 35, 41, 52, 54, 54, 58, 62, 66, 66, 71, 77, 81, 82, 89, 94, 102, 102, 109, 112, 116, 118, 137, 139, 148, 149, 174, 178, 187, 202, 220, 229, 236, 254, 268, 298, 330, 333, 420, 428, 476, 478, 485, 485, 501, 501, 533, 536, 536, 538, 576, 576, 643, 645, 727, 727, 774, 780, 793, 798, 838, 838, 866, 870, 871, 872, 894, 899, 979, 984, 996, 997, 1028, 1028, 1038, 1038, 1049, 1051, 1108, 1108, 1138, 1139, 1140, 1142, 1171, 1174, 1178, 1188, 1247, 1249, 1251, 1256, 1300, 1301, 1354, 1361, 1392, 1393, 1402, 1404, 1428, 1430, 1448, 1450, 1457, 1484, 1486, 1488, 1505, 1506, 1542, 1545, 1570, 1572, 1616, 1616, 1632, 1635, 3018, 3022, 3099, 3100, 3139, 3139, 3144, 3146, 3158, 3158, 3168, 3172, 3174, 3174, 3194, 3194, 3202, 3202], "q = (1/2, 1/2, 1/2)": [29, 38, 42, 48, 48, 52, 57, 59, 65, 66, 66, 70, 73, 84, 84, 95, 100, 102, 103, 107, 112, 115, 118, 134, 135, 138, 139, 154, 174, 182, 190, 190, 221, 225, 244, 247, 279, 280, 330, 331, 425, 426, 479, 480, 484, 484, 500, 503, 534, 534, 537, 538, 574, 576, 644, 644, 726, 726, 776, 784, 796, 796, 836, 838, 867, 869, 871, 871, 898, 898, 979, 984, 998, 998, 1027, 1028, 1037, 1039, 1050, 1050, 1107, 1108, 1138, 1139, 1141, 1141, 1172, 1172, 1177, 1186, 1246, 1248, 1253, 1254, 1300, 1300, 1356, 1356, 1391, 1393, 1402, 1405, 1428, 1428, 1447, 1447, 1471, 1472, 1486, 1489, 1505, 1506, 1542, 1544, 1570, 1570, 1614, 1615, 1633, 1634, 3019, 3019, 3100, 3101, 3138, 3139, 3144, 3144, 3157, 3158, 3168, 3172, 3173, 3174, 3194, 3194, 3201, 3202], "q = (1/2, 1/2, 0)": [34, 40, 44, 46, 46, 48, 55, 60, 60, 66, 69, 70, 76, 81, 93, 95, 98, 99, 102, 103, 114, 115, 120, 133, 136, 138, 139, 154, 173, 182, 190, 190, 223, 224, 244, 247, 279, 280, 330, 331, 425, 426, 479, 480, 484, 484, 500, 503, 534, 534, 537, 538, 574, 576, 643, 645, 726, 726, 776, 784, 796, 796, 837, 838, 867, 868, 870, 871, 898, 898, 979, 984, 997, 998, 1027, 1028, 1037, 1038, 1050, 1050, 1108, 1108, 1138, 1138, 1141, 1141, 1171, 1172, 1178, 1186, 1246, 1248, 1253, 1253, 1300, 1300, 1356, 1356, 1391, 1392, 1402, 1405, 1428, 1428, 1446, 1447, 1472, 1472, 1486, 1490, 1504, 1506, 1542, 1543, 1570, 1570, 1614, 1615, 1633, 1634, 3019, 3019, 3101, 3101, 3138, 3139, 3144, 3144, 3157, 3158, 3168, 3172, 3173, 3174, 3194, 3194, 3201, 3202]}, "dispersion_cm-1": {"(ζ, 0, 0)": {"ζ = 0": [0, 0, 0, 36, 44, 47, 56, 59, 59, 65, 68, 70, 72, 81, 81, 85, 87, "…", 3172, 3173, 3174, 3194, 3194, 3202, 3202], "ζ = 1/2*": [14, 24, 33, 34, 44, 47, 56, 57, 59, 60, 67, 68, 69, 77, 83, "…", 3174, 3194, 3194, 3201, 3202], "ζ = 1": [24, 27, 31, 37, 41, 50, 52, 54, 58, 61, 65, 70, 72, 80, 81, "…", 3174, 3194, 3194, 3201, 3202]}, "(0, ζ, 0)": {"ζ = 0": [0, 0, 0, 39, 44, 47, 56, 59, 59, 65, 68, 70, 72, 81, 81, 85, 87, "…", 3174, 3194, 3194, 3202, 3202], "ζ = 1/2*": [29, 33, 41, 45, 49, 51, 57, 58, 62, 67, 69, 72, 74, 80, 92, "…", 3173, 3174, 3194, 3194, 3201, 3202], "ζ = 1": [24, 27, 31, 37, 41, 50, 52, 54, 58, 61, 65, 70, 72, 80, 81, "…", 3174, 3194, 3194, 3201, 3202]}, "(0, 0, ζ)": {"ζ = 0": [0, 0, 0, 36, 44, 47, 56, 59, 59, 65, 68, 70, 72, 81, 83, 85, 87, "…", 3173, 3174, 3194, 3194, 3202, 3202], "ζ = 1/4*": [7, 19, 25, 32, 40, 52, 57, 58, 59, 63, 66, 68, 73, 78, 82, "…", 3174, 3194, 3194, 3202, 3202], "ζ = 1/2": [11, 28, 31, 38, 39, 55, 55, 58, 58, 62, 65, 65, 71, 77, 79, "…", 3174, 3194, 3194, 3202, 3202]}}, "density_of_states": {"bin_width_cm-1": 200, "percent_of_modes": [23, 6, 10, 6, 9, 12, 7, 12, 3, 0, 0, 0, 0, 0, 0, 12, 1]}, "mean_frequency_cm-1": 1063, "mean_frequency_by_element_cm-1": {"N": 768, "H": 1663, "Cu": 98, "C": 852, "Br": 94}, "debye_temperature_of_the_mean_frequency_K": 2040, "widest_gap_cm-1": 1382, "branch_groups": [{"branches": 28, "range_cm-1": [0, 156], "kinetic_energy_percent": {"Br": 39, "C": 31, "Cu": 18}}, {"branches": 4, "range_cm-1": [173, 203], "kinetic_energy_percent": {"C": 38, "Br": 27, "Cu": 23, "H": 11}}, {"branches": 4, "range_cm-1": [215, 254], "kinetic_energy_percent": {"C": 50, "H": 34, "N": 16}}, {"branches": 2, "range_cm-1": [265, 298], "kinetic_energy_percent": {"H": 62, "C": 26, "N": 13}}, {"branches": 2, "range_cm-1": [330, 333], "kinetic_energy_percent": {"C": 72, "H": 23}}, {"branches": 2, "range_cm-1": [420, 428], "kinetic_energy_percent": {"C": 52, "N": 25, "H": 23}}, {"branches": 4, "range_cm-1": [476, 485], "kinetic_energy_percent": {"C": 66, "H": 22, "N": 11}}, {"branches": 2, "range_cm-1": [499, 504], "kinetic_energy_percent": {"C": 70, "N": 20}}, {"branches": 4, "range_cm-1": [533, 539], "kinetic_energy_percent": {"C": 60, "N": 27, "H": 13}}, {"branches": 2, "range_cm-1": [573, 578], "kinetic_energy_percent": {"C": 69, "N": 23}}, {"branches": 2, "range_cm-1": [642, 645], "kinetic_energy_percent": {"C": 58, "H": 21, "N": 21}}, {"branches": 2, "range_cm-1": [725, 727], "kinetic_energy_percent": {"C": 83, "H": 13}}, {"branches": 2, "range_cm-1": [774, 784], "kinetic_energy_percent": {"H": 74, "C": 25}}, {"branches": 2, "range_cm-1": [793, 798], "kinetic_energy_percent": {"C": 70, "H": 21}}, {"branches": 2, "range_cm-1": [836, 839], "kinetic_energy_percent": {"C": 80, "N": 10, "H": 10}}, {"branches": 4, "range_cm-1": [866, 872], "kinetic_energy_percent": {"H": 48, "C": 36, "N": 17}}, {"branches": 2, "range_cm-1": [894, 899], "kinetic_energy_percent": {"H": 64, "C": 34}}, {"branches": 2, "range_cm-1": [978, 984], "kinetic_energy_percent": {"H": 73, "C": 27}}, {"branches": 2, "range_cm-1": [996, 1000], "kinetic_energy_percent": {"H": 72, "C": 28}}, {"branches": 2, "range_cm-1": [1027, 1028], "kinetic_energy_percent": {"H": 76, "C": 24}}, {"branches": 2, "range_cm-1": [1037, 1039], "kinetic_energy_percent": {"C": 64, "H": 24, "N": 12}}, {"branches": 2, "range_cm-1": [1049, 1051], "kinetic_energy_percent": {"C": 54, "H": 43}}, {"branches": 2, "range_cm-1": [1107, 1109], "kinetic_energy_percent": {"C": 57, "H": 28, "N": 16}}, {"branches": 4, "range_cm-1": [1136, 1143], "kinetic_energy_percent": {"H": 68, "C": 27}}, {"branches": 3, "range_cm-1": [1171, 1178], "kinetic_energy_percent": {"H": 78, "C": 18}}, {"branches": 1, "range_cm-1": [1185, 1188], "kinetic_energy_percent": {"H": 79, "C": 15}}, {"branches": 4, "range_cm-1": [1246, 1256], "kinetic_energy_percent": {"C": 43, "H": 41, "N": 16}}, {"branches": 2, "range_cm-1": [1299, 1301], "kinetic_energy_percent": {"H": 54, "C": 41}}, {"branches": 2, "range_cm-1": [1353, 1362], "kinetic_energy_percent": {"C": 38, "N": 36, "H": 26}}, {"branches": 2, "range_cm-1": [1391, 1393], "kinetic_energy_percent": {"C": 87, "H": 10}}, {"branches": 2, "range_cm-1": [1401, 1405], "kinetic_energy_percent": {"H": 54, "C": 28, "N": 18}}, {"branches": 2, "range_cm-1": [1427, 1431], "kinetic_energy_percent": {"H": 74, "C": 17}}, {"branches": 2, "range_cm-1": [1446, 1451], "kinetic_energy_percent": {"H": 49, "C": 46}}, {"branches": 4, "range_cm-1": [1457, 1490], "kinetic_energy_percent": {"H": 72, "C": 27}}, {"branches": 2, "range_cm-1": [1502, 1508], "kinetic_energy_percent": {"H": 67, "C": 28}}, {"branches": 2, "range_cm-1": [1542, 1545], "kinetic_energy_percent": {"C": 65, "H": 26}}, {"branches": 2, "range_cm-1": [1569, 1572], "kinetic_energy_percent": {"C": 61, "N": 28, "H": 11}}, {"branches": 2, "range_cm-1": [1614, 1619], "kinetic_energy_percent": {"C": 71, "N": 19}}, {"branches": 2, "range_cm-1": [1632, 1635], "kinetic_energy_percent": {"C": 89, "H": 10}}, {"branches": 2, "range_cm-1": [3017, 3022], "kinetic_energy_percent": {"H": 97}}, {"branches": 2, "range_cm-1": [3099, 3101], "kinetic_energy_percent": {"H": 90}}, {"branches": 4, "range_cm-1": [3138, 3146], "kinetic_energy_percent": {"H": 91}}, {"branches": 2, "range_cm-1": [3157, 3158], "kinetic_energy_percent": {"H": 91}}, {"branches": 4, "range_cm-1": [3167, 3174], "kinetic_energy_percent": {"H": 92}}, {"branches": 2, "range_cm-1": [3194, 3194], "kinetic_energy_percent": {"H": 91}}, {"branches": 2, "range_cm-1": [3201, 3202], "kinetic_energy_percent": {"H": 91}}], "zero_point_energy_meV_per_atom": 197.8, "vibrational_free_energy_meV_per_atom": {"50 K": 197, "100 K": 195, "200 K": 187, "298 K": 175, "600 K": 118, "1000 K": 5}, "vibrational_entropy_J_per_K_mol_atoms": {"50 K": 2.3, "100 K": 5.3, "200 K": 9.9, "298 K": 13.5, "600 K": 22.6, "1000 K": 31.7}, "isochoric_heat_capacity_J_per_K_mol_atoms": {"50 K": 3.3, "100 K": 5.4, "200 K": 8.0, "298 K": 10.3, "600 K": 15.9, "1000 K": 19.7}, "isochoric_specific_heat_at_298_K_J_per_g_K": 0.64, "mean_on_site_force_constant_N_per_m": {"N": 700, "H": 229, "Cu": 45, "C": 802, "Br": 51}, "rms_displacement_along_one_axis_at_298_K_Å": null, "rms_displacement_along_one_axis_at_0_K_Å": null, "rms_displacement_by_axis_at_298_K_Å": null}, "structure": {"cell": {"a": 15.306, "b": 6.165, "c": 10.927, "beta": 97.45}, "sites": [["N", "4i", 0.1091, 0, 0.5449], ["N", "4i", 0.2101, 0, 0.775], ["H", "4i", 0.0015, 0, 0.6405], ["H", "4i", 0.0926, 0, 0.8491], ["H", "4i", 0.1973, 0, 0.3585], ["H", "4i", 0.2167, 0, 0.9664], ["H", "4i", 0.3612, 0, 0.3711], ["H", "4i", 0.386, 0, 0.7662], ["H", "4i", 0.4531, 0, 0.5765], ["H", "8j", 0.1965, 0.3558, 0.0934], ["Cu", "4g", 0, 0.288, 0], ["C", "4i", 0.0729, 0, 0.6476], ["C", "4i", 0.1228, 0, 0.7649], ["C", "4i", 0.1984, 0, 0.5546], ["C", "4i", 0.2394, 0, 0.4465], ["C", "4i", 0.2523, 0, 0.671], ["C", "4i", 0.2618, 0, 0.8973], ["C", "4i", 0.3297, 0, 0.4547], ["C", "4i", 0.3443, 0, 0.6783], ["C", "4i", 0.3818, 0, 0.5704], ["Br", "4i", 0.0921, 0, 0.121], ["Br", "4i", 0.4252, 0, 0.1441]], "relaxed_in": "r²SCAN+rVV10", "starting_structure": "a measured one from the Crystallography Open Database"}, "ground_state": {"method": "r²SCAN+rVV10", "program": "dft", "energy_above_hull_meV_per_atom": 247, "magnetic_order": "none"}, "notes_on_the_results": {"notes": ["The mode of 11 cm⁻¹ at q = (0, 0, 1/2) is within the calculation's noise of zero, and so might be imaginary.", "The optical frequencies at Γ are without the shift of the longitudinal modes, which takes none above the highest.", "The zone's boundary is listed only where a wave doubles the cell. The softest mode there has 60% of its kinetic energy on Br, 24% on Cu and 10% on C, and moves the atoms mostly along b. H moves furthest.", "A mode at Γ or on the zone's boundary is too soft, beside the calculation's noise, to be sure of its frequency or that it's real, so the displacements are unsettled and may be far off, and the sums at 50 to 200 K are less sure than the rest."]}, "run_times": {"this_property": ["r²SCAN+rVV10 single point, 367 runs: from 19 s (46 atoms, 128 k-points) to 3.3 min (92 atoms, 64 k-points) on 16 vCPUs, summing to 7.1 h.", "r²SCAN DFPT permittivity and Born charges with their ground state (46 atoms, 72 k-points, further k-points of its own for the field's response): 3.4 min on 16 vCPUs (Intel Xeon).", "phonopy, phonon spectrum and thermal properties from given force constants (46 atoms): 71 s on 4 vCPUs (Intel Xeon).", "phonopy, phonon density of states from given force constants (46 atoms): 20 s on 4 vCPUs (Intel Xeon).", "phonopy, phonon dispersion from given force constants (46 atoms): 4 s on 4 vCPUs (Intel Xeon).", "Together these used 114 vCPU-hours."]}}